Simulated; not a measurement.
{"formula": "AgPd3Se6", "space_group": "P2_1/m", "property": "plasma frequency and Fermi velocity", "method": {"name": "r²SCAN", "program": "The DFT code and BoltzTraP2 26.3.1", "known_error": "In our tests on 28 metals, its plasma frequencies missed the measured ones by 13% in the median and were mostly too high, most of all in the magnets Fe and FeSn, at 1.7 and 2.6 times the measured."}, "notes": ["BoltzTraP2 interpolated the bands from 2635 irreducible k-points. The sums over the Fermi surface are at 300 K, without spin–orbit coupling. The plasma frequency is Drude's, unscreened. All electrons are taken to have one mean free path λ, which isn't calculated. Correlations that make electrons heavier are left out.", "The remaining notes are on the crystal's structure and ground state.", "r²SCAN puts Cu's and Ag's filled d levels too high, so such a compound's gap is typically 0.6 to 1.1 eV too narrow, and can close."], "caution": "The crystal's structure or ground state is in some doubt; see the notes after the results.", "values": {"plasma_frequency_eV": 1.54, "rms_fermi_velocity_1e5_m_per_s": 2.89, "resistivity_times_mean_free_path_1e-16_ohm_m2": 62.1, "lowest_plasma_frequency_eV": 0.5, "highest_plasma_frequency_eV": 2.35, "resistivity_times_mean_free_path_along_best_axis_1e-16_ohm_m2": 28.0, "resistivity_times_mean_free_path_along_worst_axis_1e-16_ohm_m2": 499}, "structure": {"cell": {"a": 11.011, "b": 3.677, "c": 11.09, "beta": 95.87}, "sites": [["Ag", "2e", 0.1538, 0.25, 0.4873], ["Pd", "2e", 0.1066, 0.25, 0.2302], ["Pd", "2e", 0.3623, 0.25, 0.9096], ["Pd", "2e", 0.5313, 0.25, 0.3653], ["Se", "2e", -0.0132, 0.25, 0.6609], ["Se", "2e", 0.3236, 0.25, 0.6726], ["Se", "2e", 0.4893, 0.25, 0.1262], ["Se", "2e", 0.6111, 0.25, 0.5877], ["Se", "2e", 0.789, 0.25, 0.0603], ["Se", "2e", 0.775, 0.25, 0.843]], "relaxed_in": "r²SCAN", "starting_structure": "a calculated one from the Alexandria database"}, "ground_state": {"method": "r²SCAN", "program": "dft", "energy_above_hull_meV_per_atom": 62, "magnetic_order": "none"}, "notes_on_the_results": {"notes": ["The plasma frequency is 2.35 eV along c, 1.18 along b and 0.50 normal to the bc plane, with a root mean square of 1.54. On their own k-mesh, these sums have 0.24 states per eV and atom at the Fermi level.", "The resistivity times λ is 28.0 × 10⁻¹⁶ Ω m² along c, 94.2 along b and 499 normal to the bc plane, with a harmonic mean of 62.1.", "The remaining notes are on the crystal's structure and ground state.", "The crystal's relaxation moved far from the starting structure."]}, "run_times": {"this_property": ["r²SCAN single point with band energies, 13 runs (20 atoms, 108 k-points): from 46 s (bands at 320 k-points) to 3.7 min (bands at 659 k-points) on 16 vCPUs, summing to 23 min.", "BoltzTraP2, band interpolation and Boltzmann transport, 5 runs (20 atoms): from 2 s (6 bands, 61 irreducible k-points) to 29 s (7 bands, 2,635 irreducible k-points) on 4 vCPUs (AMD EPYC), summing to 39 s.", "Together these used 6.2 vCPU-hours."]}}